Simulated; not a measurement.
{"formula": "SbP2O7", "space_group": "P2_1/c", "property": "electric field gradients and quadrupole couplings", "method": {"name": "r²SCAN", "program": "dft", "known_error": "In our tests on 74 crystals, none a known magnet or with a U, 83 quadrupole couplings lay typically 10% from the measured ones, but small ones can be far off, and in four salts with nearly degenerate d orbitals Fe's Mössbauer splittings were mostly 1.6 to 3 times too large."}, "notes": ["The gradients are for atoms at rest. Vzz is the tensor's principal value of largest size. A coupling is the size of eQVzz/h, for the isotope's tabulated quadrupole moment Q (Stone, IAEA, INDC(NDS)-0833, 2021). A site's number counts its element's sites in the structure's order.", "Spin–orbit coupling is left out, which can move the gradients at and beside Sb. In our tests it moved some heavy elements' by next to nothing, and Bi's in Bi₂Se₃ by over half.", "The gradients are those of the magnetic state, whose order, uneven filling of the orbitals or slight distortion can give a site a gradient or an asymmetry that the structure's symmetry forbids. Where it makes a site's atoms differ, the largest is given. An NQR line leaves out the hyperfine field of that order, which would split it.", "The remaining notes are on the crystal's structure and ground state.", "A crystal with this formula and space group has been made, but this one began from another, predicted structure, and needn't have the same arrangement of atoms.", "r²SCAN can choose the wrong magnetic order, or give one to a crystal that really has none."], "caution": "The crystal's structure or ground state is in some doubt; see the notes after the results.", "structure": {"cell": {"a": 7.23, "b": 8.466, "c": 9.836, "beta": 110.45}, "sites": [["Sb", "4e", 0.2303, 0.0042, 0.2474], ["P", "4e", 0.1798, 0.7029, 0.4436], ["P", "4e", 0.4095, 0.238, 0.5425], ["O", "4e", 0.0574, 0.58, 0.3368], ["O", "4e", 0.1333, 0.6271, 0.8909], ["O", "4e", 0.1716, 0.6888, 0.5956], ["O", "4e", 0.2848, 0.1455, 0.09], ["O", "4e", 0.2983, 0.199, 0.3829], ["O", "4e", 0.3987, 0.663, 0.4507], ["O", "4e", 0.4735, 0.0929, 0.6379]], "relaxed_in": "r²SCAN", "starting_structure": "a calculated one from the Materials Project"}, "values": {"sites": {"Sb": {"Vzz_1e21_V_per_m2": 3.44, "asymmetry": 0.4, "Vzz_axis": "at 48° to its shortest bond (to O)", "isotope": "121Sb", "quadrupole_coupling_size_MHz": 45.1, "highest_NQR_line_MHz": 13.1}, "P1": {"Vzz_1e21_V_per_m2": 4.59, "asymmetry": 0.18}, "P2": {"Vzz_1e21_V_per_m2": 4.72, "asymmetry": 0.34}, "O1": {"Vzz_1e21_V_per_m2": 12.0, "asymmetry": 0.33, "isotope": "17O", "quadrupole_coupling_size_MHz": 7.4, "highest_NQR_line_MHz": 2.17}, "O2": {"Vzz_1e21_V_per_m2": 11.1, "asymmetry": 0.53, "isotope": "17O", "quadrupole_coupling_size_MHz": 6.88, "highest_NQR_line_MHz": 1.97}, "O3": {"Vzz_1e21_V_per_m2": 11.1, "asymmetry": 0.45, "isotope": "17O", "quadrupole_coupling_size_MHz": 6.86, "highest_NQR_line_MHz": 1.98}, "O4": {"Vzz_1e21_V_per_m2": 12.3, "asymmetry": 0.17, "isotope": "17O", "quadrupole_coupling_size_MHz": 7.64, "highest_NQR_line_MHz": 2.28}, "O5": {"Vzz_1e21_V_per_m2": 11.9, "asymmetry": 0.28, "isotope": "17O", "quadrupole_coupling_size_MHz": 7.35, "highest_NQR_line_MHz": 2.17}, "O6": {"Vzz_1e21_V_per_m2": 13.9, "asymmetry": 0.32, "isotope": "17O", "quadrupole_coupling_size_MHz": 8.62, "highest_NQR_line_MHz": 2.54}, "O7": {"Vzz_1e21_V_per_m2": 10.2, "asymmetry": 0.46, "isotope": "17O", "quadrupole_coupling_size_MHz": 6.32, "highest_NQR_line_MHz": 1.83}}}, "ground_state": {"method": "r²SCAN", "program": "dft", "energy_above_hull_meV_per_atom": 73, "magnetic_order": "antiferromagnetic"}, "notes_on_the_results": {"notes": ["By Löwdin's projections, Sb's p orbital along the axis of Vzz holds 0.50 electrons, and the two across it 0.53 each on average. These counts move charge from anions to cations, so they compare only between sites with like neighbours, and to about 0.03 electron. In our tests an imbalance of under 0.2 electron followed the gradient poorly.", "The remaining notes are on the crystal's structure and ground state.", "The crystal lies 73 meV per atom above another structure of this formula, one from the Materials Project in space group Pna2_1.", "In r²SCAN, a gap as narrow as this crystal's is often half the real one, or less.", "By the formula's charges, its Sb has a partly filled s shell, so in the real crystal those ions may split into two valences, and have no moments. In our tests the lowest forms of BaBiO₃, SrBiO₃ and BiO₂ had two Bi sites and no moments."]}, "run_times": {"this_property": ["r²SCAN single point with electric field gradients (40 atoms, 72 k-points, spin-polarised): 2.7 min on 16 vCPUs (Intel Xeon).", "r²SCAN single point (40 atoms, 72 k-points, spin-polarised): 4.3 min on 16 vCPUs (Intel Xeon).", "Together these used 1.9 vCPU-hours."]}}